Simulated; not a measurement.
{"formula": "C7H6MnN4O2", "space_group": "P2_1/c", "property": "electric field gradients and quadrupole couplings", "method": {"name": "r²SCAN+rVV10", "program": "dft", "known_error": "In our tests on 74 crystals, none a known magnet or with a U, 83 quadrupole couplings lay typically 10% from the measured ones, but small ones can be far off, and in four salts with nearly degenerate d orbitals Fe's Mössbauer splittings were mostly 1.6 to 3 times too large."}, "notes": ["The gradients are for atoms at rest. Vzz is the tensor's principal value of largest size. A coupling is the size of eQVzz/h, for the isotope's tabulated quadrupole moment Q (Stone, IAEA, INDC(NDS)-0833, 2021). A site's number counts its element's sites in the structure's order.", "The gradients are those of the magnetic state, whose order, uneven filling of the orbitals or slight distortion can give a site a gradient or an asymmetry that the structure's symmetry forbids. Where it makes a site's atoms differ, the largest is given. An NQR line leaves out the hyperfine field of that order, which would split it.", "Our tests had no ²H, and no ¹⁴N in a molecule. Where water or a CH₃, NH₃ or NH₄ group turns, a measured coupling is an average, and can be far smaller.", "The remaining notes are on the crystal's structure and ground state.", "r²SCAN makes azides too stable beside N₂. So an azide can seem stable though the real one would release energy by giving off N₂.", "Without a U, the gap in r²SCAN+rVV10 of a compound with moments on an open d shell can be several times too narrow.", "r²SCAN+rVV10 can choose the wrong magnetic order, or give one to a crystal that really has none."], "caution": "The crystal's structure or ground state is in some doubt; see the notes after the results.", "structure": {"cell": {"a": 9.204, "b": 10.963, "c": 7.8, "beta": 105.05}, "sites": [["Mn", "4e", 0.0175, 0.1276, 0.3774], ["C", "4e", 0.2261, 0.1999, 0.1414], ["C", "4e", 0.3265, 0.5935, 0.3536], ["C", "4e", 0.3805, 0.1623, 0.1416], ["C", "4e", 0.3868, 0.7011, 0.4388], ["C", "4e", 0.4121, 0.5215, 0.2689], ["C", "4e", 0.442, 0.0543, 0.2257], ["C", "4e", 0.4686, 0.2354, 0.0619], ["O", "4e", 0.1437, 0.124, 0.1945], ["O", "4e", 0.1831, 0.193, 0.5892], ["N", "4e", 0.0832, 0.6901, 0.6731], ["N", "4e", 0.0939, 0.6302, 0.7996], ["N", "4e", 0.1035, 0.5691, 0.927], ["N", "4e", 0.1779, 0.5573, 0.3488], ["H", "4e", 0.1459, 0.5862, 0.458], ["H", "4e", 0.1688, 0.0352, 0.8412], ["H", "4e", 0.3226, 0.7563, 0.5087], ["H", "4e", 0.3742, -0.003, 0.2881], ["H", "4e", 0.3631, 0.0613, 0.7027], ["H", "4e", 0.4215, 0.181, 0.4972]], "relaxed_in": "r²SCAN+rVV10", "starting_structure": "a measured one from the Crystallography Open Database"}, "values": {"sites": {"Mn": {"Vzz_1e21_V_per_m2": 2.93, "asymmetry": 0.66, "Vzz_axis": "towards a neighbouring N", "isotope": "55Mn", "quadrupole_coupling_size_MHz": 23.4, "highest_NQR_line_MHz": 6.55}, "C1": {"Vzz_1e21_V_per_m2": 3.7, "asymmetry": 0.53}, "C2": {"Vzz_1e21_V_per_m2": -3.21, "asymmetry": 0.49}, "C3": {"Vzz_1e21_V_per_m2": 1.79, "asymmetry": 0.68}, "C4": {"Vzz_1e21_V_per_m2": 2.19, "asymmetry": 0.26}, "C5": {"Vzz_1e21_V_per_m2": 2.54, "asymmetry": 0.29}, "C6": {"Vzz_1e21_V_per_m2": 3.3, "asymmetry": 0.12}, "C7": {"Vzz_1e21_V_per_m2": 3.41, "asymmetry": 0.04}, "O1": {"Vzz_1e21_V_per_m2": -13.3, "asymmetry": 0.62, "isotope": "17O", "quadrupole_coupling_size_MHz": 8.26, "highest_NQR_line_MHz": 2.33}, "O2": {"Vzz_1e21_V_per_m2": -13.7, "asymmetry": 0.62, "isotope": "17O", "quadrupole_coupling_size_MHz": 8.48, "highest_NQR_line_MHz": 2.39}, "N1": {"Vzz_1e21_V_per_m2": 3.55, "asymmetry": 0.35, "isotope": "14N", "quadrupole_coupling_size_MHz": 1.75, "highest_NQR_line_MHz": 1.47}, "N2": {"Vzz_1e21_V_per_m2": -0.64, "asymmetry": 0.76, "isotope": "14N", "quadrupole_coupling_size_MHz": 0.314, "highest_NQR_line_MHz": 0.295}, "N3": {"Vzz_1e21_V_per_m2": 5.06, "asymmetry": 0.22, "isotope": "14N", "quadrupole_coupling_size_MHz": 2.5, "highest_NQR_line_MHz": 2.01}, "N4": {"Vzz_1e21_V_per_m2": -6.79, "asymmetry": 0.3, "isotope": "14N", "quadrupole_coupling_size_MHz": 3.36, "highest_NQR_line_MHz": 2.77}, "H1": {"Vzz_1e21_V_per_m2": 3.28, "asymmetry": 0.13, "isotope": "2H", "quadrupole_coupling_size_MHz": 0.227, "highest_NQR_line_MHz": 0.177}, "H2": {"Vzz_1e21_V_per_m2": 3.52, "asymmetry": 0.12, "isotope": "2H", "quadrupole_coupling_size_MHz": 0.243, "highest_NQR_line_MHz": 0.19}, "H3": {"Vzz_1e21_V_per_m2": 2.83, "asymmetry": 0.07, "isotope": "2H", "quadrupole_coupling_size_MHz": 0.195, "highest_NQR_line_MHz": 0.15}, "H4": {"Vzz_1e21_V_per_m2": 2.85, "asymmetry": 0.03, "isotope": "2H", "quadrupole_coupling_size_MHz": 0.197, "highest_NQR_line_MHz": 0.149}, "H5": {"Vzz_1e21_V_per_m2": 2.76, "asymmetry": 0.09, "isotope": "2H", "quadrupole_coupling_size_MHz": 0.191, "highest_NQR_line_MHz": 0.147}, "H6": {"Vzz_1e21_V_per_m2": 2.89, "asymmetry": 0.03, "isotope": "2H", "quadrupole_coupling_size_MHz": 0.2, "highest_NQR_line_MHz": 0.152}}}, "ground_state": {"method": "r²SCAN+rVV10", "program": "dft", "energy_above_hull_meV_per_atom": 226, "magnetic_order": "antiferromagnetic"}, "notes_on_the_results": {"notes": ["By Löwdin's projections, Mn's d orbitals hold 5.22 electrons, and dxy + dx²−y² − (dxz + dyz)/2 − dz² is +0.02, with z along the axis of Vzz. These counts move charge from anions to cations, so they compare only between sites with like neighbours, and to about 0.03 electron. A positive imbalance makes Vzz more positive, but uneven p orbitals, which aren't counted, often outweigh it.", "The remaining notes are on the crystal's structure and ground state.", "Its volume ends 6% smaller than in the measured structure from which it began."]}, "run_times": {"this_property": ["r²SCAN+rVV10 single point with electric field gradients (80 atoms, 60 k-points, spin-polarised): 2.5 min on 16 vCPUs (AMD EPYC).", "r²SCAN+rVV10 single point (80 atoms, 60 k-points, spin-polarised): 3.0 min on 16 vCPUs (AMD EPYC).", "Together these used 87 vCPU-minutes."]}}